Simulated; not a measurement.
{"formula": "Ba3(VO)2(PO4)4", "space_group": "P-1", "property": "point defect", "of": {"defect": "Si on V's site"}, "method": {"name": "r²SCAN supercell at one k-point, searched from several starting structures in PBEsol, relaxed in VASP, given its energies by single points in our DFT code, corrected for its size, and set against HSE06's band edges", "program": "VASP 6.6.1 for the supercells' structures, with our DFT code for their energies, our DFT code for the band edges and the permittivity, and pydefect 0.10.1 for the correction", "known_error": "Twenty-four acceptors' levels were 0.26 eV from measured ones on average, and mostly too deep; formation energies were 0.5 eV off for Schottky and Frenkel pairs, nearly all in halides, and a like calculation of neutral oxygen vacancies was 0.8 eV off. All those tests but the oxygen vacancies' had VASP's energies for the supercells, and not our DFT code's. The cells weren't relaxed again in our DFT code, which would usually change the energies only slightly. A capture's relaxation and emission peak are more sensitive to that."}, "notes": ["Charges from +3 to −1 were calculated, in a supercell of 81 atoms whose images lie 10.8 Å apart. There, at one mean-value k-point, away from Γ, VASP relaxed 16 defect structures with PBEsol, and then, with r²SCAN, the best at each charge that the defect held. A relaxation stops, often at its first step in the second functional, once it is predicted to gain under 4 meV more in the first or 8 meV in the second, and that gain is counted. One that runs out of steps may have up to 50 meV left. The size correction (after Kumagai and Oba) uses a static permittivity of 8.5 to 15.4 by axis.", "The remaining notes are on the crystal's structure and ground state.", "The gap in r²SCAN is typically 20 to 30% too narrow, by our tests."], "caution": "Some of these results are doubtful; see the notes after them.", "values": {"host_band_gap_eV": 3.22, "stable_charges": [1, 0, -1], "transition_levels": [{"charges": "+1/0", "above_valence_band_eV": 0.97, "below_conduction_band_eV": 2.25}, {"charges": "0/-1", "above_valence_band_eV": 2.3, "below_conduction_band_eV": 0.92}], "formation_energy_with_fermi_level_at_valence_band_top_eV": {"+2": 1.37, "+1": 1.03, "0": 2.0, "-1": 4.3}, "formation_energy_with_fermi_level_in_mid_gap_eV": 2.0, "growth_for_these_energies": {"chemical_potentials_from_elements_at_0_K_eV": {"Si": -7.08, "V": -6.36}, "in_equilibrium_with": ["solid Ba₂P₂O₇ from the Materials Project", "solid BaVO₂(PO₄) from the Materials Project", "solid SiO₂ from the Materials Project", "solid BaV(PO₄)₂ from OQMD"]}, "unpaired_electrons": {"+1": 0, "0": 1, "-1": 0}, "capture_of_a_carrier": {"charge_before": -1, "captures": "hole", "zero_phonon_line_eV": 2.3, "relaxation_energy_eV": null, "mean_phonon_energy_meV": null, "huang_rhys_factor": null, "classical_barrier_to_nonradiative_capture_eV": null, "emission_peak_if_radiative_eV": null, "emission_width_at_300_K_eV": null}}, "structure": {"cell": {"a": 4.747, "b": 8.826, "c": 9.494, "alpha": 89.07, "beta": 77.82, "gamma": 79.05}, "sites": [["Ba", "1a", 0, 0, 0], ["Ba", "2i", 0.421, 0.7863, 0.412], ["V", "2i", 0.2522, 0.5998, 0.7682], ["P", "2i", 0.1906, 0.6288, 0.1348], ["P", "2i", 0.2879, 0.1492, 0.2873], ["O", "2i", -0.0031, 0.7548, 0.2378], ["O", "2i", 0.0055, 0.2041, 0.2263], ["O", "2i", 0.0543, 0.4826, 0.1317], ["O", "2i", 0.2042, 0.1006, 0.4431], ["O", "2i", 0.2399, 0.5433, 0.6098], ["O", "2i", 0.2689, 0.6865, 0.9831], ["O", "2i", 0.4417, 0.2886, 0.2932], ["O", "2i", 0.4748, 0.575, 0.1959], ["O", "2i", 0.4717, 0.0162, 0.1895]], "relaxed_in": "r²SCAN", "starting_structure": "a guess, made by putting other elements into another crystal's structure, and relaxing or resizing it with learned potentials"}, "ground_state": {"method": "r²SCAN", "program": "our DFT code", "energy_above_hull_meV_per_atom": 0, "magnetic_order": "none"}, "notes_on_the_results": {"notes": ["Aligned by the mean electrostatic potential, HSE06's valence-band top lies 0.78 eV below r²SCAN's, and its conduction-band bottom 0.48 eV above r²SCAN's, whose gap is 1.95 eV with the supercell's settings. Unless it is said below, a deep level stays put while those edges move, so its depth changes by that edge's shift.", "The formation energies and levels are from single points in our DFT code with r²SCAN, at the same k-point, on the structures that VASP relaxed: the perfect cell's and the defect's at charges of +2, +1, 0 and −1. The elements' energies are our DFT code's too, as the chemical potentials are. The structures, the spins, the orbitals that decide which states count and the relaxation that follows a capture are VASP's. So are r²SCAN's own gap and band edges above, and the energy by which the perfect crystal traps a carrier, which therefore compares only roughly with the energies here.", "At a charge of −1, it has 6 O at 1.64 to 1.92 Å, where V had 5 O at 1.61 to 1.91 Å. At a charge of 0, with one unpaired electron and 83% of the atoms' spin on one O, it has 6 O at 1.74 to 1.81 Å, where V had 5 O at 1.61 to 1.91 Å, and lies 0.3 Å off the site. At a charge of +1, it has 6 O at 1.69 to 1.94 Å, where V had 5 O at 1.61 to 1.91 Å, and lies 0.4 Å off the site, and one O atom has moved 0.8 Å off its site, and two O have formed a bond of 1.53 Å.", "By these energies the crystal can't form from O₂ at 1000 K and 1 bar (−1.10 eV for O), so the growth that needs the least of that gas is taken, whether or not it is the best.", "At a charge of −1 the defect can capture a hole from the valence-band top, which frees 2.30 eV. The energy that the atoms then give to phonons is uncertain, since before they move the captured carrier may lie partly in a band, so it isn't given, and nor is what follows from it. Any error in HSE06's gap passes into these energies. The hole is taken from its band's edge, though by this method it first traps itself in this crystal, by 0.83 eV, which would lower the zero-phonon line by as much.", "At a charge of +2, where it isn't stable, the last carriers may be the band's own, which only so small a cell holds near the defect. By this method, the last hole at a charge of +1 is bound hardly more deeply, if at all, than one that traps itself in the perfect crystal, which gains 0.83 eV with its self-interaction avoided. So it may belong or pass to the host, and that charge may not be stable. This Si has no valence electron left to give once the defect's charge is −1, so at +1 the further holes are on the host's atoms. Only the nearest neighbours are listed, so longer bonds may be left out. In such a compound of V, HSE06's gap may be too wide as well as too narrow, and the levels' depths err with it. The edges' error also passes into the formation energies of charged states, and of those with a shallow or localised carrier."]}, "run_times": {"this_property": ["Our DFT code, r²SCAN single point (27 atoms, 36 k-points): 8 s on 16 vCPUs (Intel Xeon).", "Our DFT code, HSE06 single point with band energies (27 atoms, 36 k-points, bands at 3 k-points): 7.8 min on 32 vCPUs (Intel Xeon).", "Our DFT code, r²SCAN single point with band energies (27 atoms, 63 k-points, bands at 4 k-points): 11 s on 16 vCPUs (Intel Xeon).", "Our DFT code, r²SCAN DFPT Γ-point phonons, permittivity and Born charges with their ground state (27 atoms, 48 k-points, further k-points of its own for the field's response): 2.3 min on 16 vCPUs (Intel Xeon).", "pydefect, finite-size charge corrections, 18 runs: 2 to 4 s each on 4 vCPUs, summing to 40 s.", "Our DFT code, r²SCAN single point, 5 runs (81 atoms, 1 k-point): from 19 s (charged cell) to 2.1 min (spin-polarised) on 4 vCPUs (Intel Xeon), summing to 4.2 min.", "Its runs, timed or not, include those on the perfect crystal, and any on an element, but not those behind its hull of competing phases."]}}